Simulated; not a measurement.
{"formula": "GdC2", "space_group": "I4/mmm", "property": "relaxed structure and ground state", "method": {"name": "r²SCAN", "program": "VASP 6.6.1", "in_general": "The crystal is relaxed with density functional theory in VASP, a plane-wave PAW code, using r²SCAN, a meta-GGA functional, with spin. DFT starts from a learned potential's guess (PET-MAD or PET-OMat) where that lies near the starting structure, and from the starting structure too where the guess goes far. A few collinear magnetic orders are tried wherever a moment survives, and the relaxation keeps the starting symmetry unless such an order lowers it. All this is at 0 K, for perfectly ordered crystals, without zero-point energy, spin–orbit coupling, a Hubbard U or long-range dispersion forces. VASP gives the energies, forces and stresses, and our own optimiser moves the atoms and the cell, with the stress corrected for the finite cutoff."}, "values": {"volume_Å3_per_atom": 14.48, "density_g_per_cm3": 6.93, "formation_energy_eV_per_atom": -0.307, "cohesive_energy_eV_per_atom": 6.72, "band_gap_eV": 0.0, "magnetic_order": "antiferromagnetic", "net_spin_moment_μB_per_formula_unit": 0.0, "largest_atomic_spin_moment_μB": 6.93}, "structure": {"cell": {"a": 3.724, "c": 6.263}, "sites": [["Gd", "2a", 0, 0, 0], ["C", "4e", 0, 0, 0.3969]], "relaxed_in": "r²SCAN", "starting_structure": "a calculated one from the Materials Project", "before_relaxation": {"space_group": "I4/mmm", "cell": {"a": 3.723, "c": 6.265}, "sites": [["Gd", "2a", 0, 0, 0], ["C", "4e", 0, 0, 0.3968]]}}, "notes_on_the_results": {"notes": ["Relaxed GdC₂: space group I4/mmm, 3 atoms in the primitive cell, 14.48 Å³ per atom, 6.93 g/cm³", "Neighbours: Gd has 10 C (2 at 2.49 and 8 at 2.71 Å) and 4 Gd at 3.72 Å. C has 1 C at 1.29 Å and 5 Gd (1 at 2.49 and 4 at 2.71 Å).", "Formation energy: −0.307 eV per atom, from ferromagnetic hcp Gd (space group P6_3/mmc) and graphite (space group P6_3/mmc).", "Cohesive energy: 6.72 eV per atom, from free atoms. The elements' own are Gd 4.02, C 7.61. These all leave out spin–orbit coupling, which usually lowers a free atom's energy more than a bound one's, and so would probably lower the crystal's cohesive energy.", "Magnetism: antiferromagnetic, with no net moment. Spins are parallel out to 3.72 Å, and opposed in all of the Gd–Gd pairs at 4.09 Å and in none at 5.27 Å. The spins form alternating (001) layers, 3.1 Å apart. The moments within atomic spheres, whose radii are about 0.4 of each atom's shortest bond and so grow with it, are Gd ±6.93 μB.", "This is the lowest state found from seven collinear starts. On the structure relaxed from parallel spins, rougher runs with fewer k-points give the states these energies in meV per Gd, by the share of Gd–Gd pairs that are opposed: this order (none at 3.72 Å, all at 4.09 Å and none at 6.26 Å), −22; half at 3.72 Å, half at 4.09 Å and all at 6.26 Å, −15.4; half at 3.72 Å, half at 4.09 Å and none at 6.26 Å, −10.6; none at 3.72 Å, half at 4.09 Å and all at 6.26 Å, −6.0; all at 3.72 Å, half at 4.09 Å and none at 6.26 Å, −3.0; parallel, 0. With each relaxed and with the full k-points, this state lies 20 meV per Gd below parallel spins. The list leaves out further states, from −2.2 up.", "Band gap (r²SCAN): none, so it is a metal. The density of states at the Fermi level, averaged over about 0.1 eV, is 0.26 per eV per atom."]}, "run_times": {"this_calculation": ["VASP, r²SCAN single point, 8 runs (spin-polarised, light settings): from 26 s (3 atoms, 5×5×5 k-mesh) to 7.2 min (12 atoms, 144 k-points) on 4 vCPUs (AMD EPYC), summing to 28 min.", "VASP, r²SCAN single point (6 atoms, 1,176 k-points, spin-polarised): 2.5 min on 16 vCPUs (Intel Xeon).", "The learned potential PET-OMat, finite-difference Hessian to precondition DFT's relaxation, 5 runs: from 9 s (6 atoms) to 13 s (3 atoms) on 4 vCPUs (Intel Xeon), summing to 54 s.", "VASP, r²SCAN relaxation, 2 runs (spin-polarised, 2 steps): 1.8 min (3 atoms, 432 k-points) and 4.3 min (6 atoms, 216 k-points) on 4 vCPUs (AMD EPYC).", "VASP, r²SCAN relaxation, 3 runs (spin-polarised, 2 steps): from 2.4 min (3 atoms, 2,400 k-points) to 5.0 min (6 atoms, 1,176 k-points) on 16 vCPUs, summing to 10 min.", "VASP, r²SCAN single point with band energies (6 atoms, 1,176 k-points, bands at 144 k-points, spin-polarised): 4.3 min on 16 vCPUs (AMD EPYC).", "Together these used 6.8 vCPU-hours."]}}